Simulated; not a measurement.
{"formula": "CoRh4Ir5", "space_group": "P4/mmm", "property": "Bader charges", "method": {"name": "r²SCAN, with Bader's analysis of the density", "program": "our DFT code", "known_error": "In our tests on over 100 crystals, our DFT code's and VASP's mean charges of an element differed by 0.01 e in the median, and by about 0.3 e at most, in perchlorates, where our DFT code's match a calculation with all the electrons."}, "notes": ["Sites are numbered by element in the order of the structure's list, and are given only where an element's atoms differ by 0.05 e or more.", "A Bader charge is not an oxidation state: in a salt it's usually smaller, and in an alloy it also counts how the atoms share the space.", "Our own script averages the atoms' charges, and gives any maximum of the density on a bond between two like atoms of a non-metal or metalloid to those atoms.", "Electrons between the atoms, as in an electride, count as an atom's unless the density has a maximum there.", "The values leave out spin–orbit coupling.", "The remaining notes are on the crystal's structure and ground state.", "r²SCAN puts the magnetic metals Cr, Fe and Co too low in energy beside many of their compounds, so one that has been made can seem unstable, most of all where that element is among its competing phases.", "r²SCAN can give a metal moments that are too large, or that the real one lacks, and can choose the wrong order."], "structure": {"cell": {"a": 2.694, "c": 18.861}, "sites": [["Co", "1a", 0, 0, 0], ["Rh", "2g", 0, 0, 0.1953], ["Rh", "2g", 0, 0, 0.3983], ["Ir", "1d", 0.5, 0.5, 0.5], ["Ir", "2h", 0.5, 0.5, 0.0929], ["Ir", "2h", 0.5, 0.5, 0.2963]], "relaxed_in": "r²SCAN", "starting_structure": "a calculated one from the Alexandria database"}, "values": {"mean_charges_e": {"Co": 0.47, "Rh": 0.11, "Ir": -0.18}, "charges_of_unlike_sites_e": {"Ir1": -0.11, "Ir2": -0.29, "Ir3": -0.11}, "mean_basin_volumes_Å3": {"Co": 9.5, "Rh": 13.0, "Ir": 15.1}}, "ground_state": {"method": "r²SCAN", "program": "our DFT code", "energy_above_hull_meV_per_atom": 30, "magnetic_order": "antiferromagnetic"}, "run_times": {"this_property": ["Our DFT code, r²SCAN single point with Bader charges (20 atoms, 338 k-points, spin-polarised): 84 s on 16 vCPUs (AMD EPYC)."]}}